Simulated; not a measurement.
{"formula": "ZnGa2S4", "space_group": "I-4", "property": "relaxed structure and ground state", "method": {"name": "BEEF-vdW", "program": "VASP 6.6.1", "in_general": "The crystal is relaxed with density functional theory in VASP, a plane-wave PAW code, using BEEF-vdW, a nonlocal van der Waals functional that was trained on molecules, solids and surfaces, with spin. DFT starts from a learned potential's guess (PET-MAD or PET-OMat) where that lies near the starting structure, and from the starting structure too where the guess goes far. A few collinear magnetic orders are tried wherever a moment survives, and the relaxation keeps the starting symmetry unless such an order lowers it. All this is at 0 K, for perfectly ordered crystals, without zero-point energy, spin–orbit coupling or a Hubbard U. VASP gives the energies, forces and stresses, and our own optimiser moves the atoms and the cell, with the stress corrected for the finite cutoff."}, "values": {"volume_Å3_per_atom": 21.9, "density_g_per_cm3": 3.61, "formation_energy_eV_per_atom": -0.76, "band_gap_eV": 2.3, "least_direct_gap_eV": 2.3, "magnetic_order": "none"}, "structure": {"cell": {"a": 5.393, "c": 10.542}, "sites": [["Zn", "2a", 0, 0, 0], ["Ga", "2b", 0, 0, 0.5], ["Ga", "2c", 0, 0.5, 0.25], ["S", "8g", 0.2408, 0.2501, 0.6303]], "relaxed_in": "BEEF-vdW", "starting_structure": "a calculated one from the Materials Project", "before_relaxation": {"space_group": "I-4", "cell": {"a": 5.309, "c": 10.415}, "sites": [["Zn", "2a", 0, 0, 0], ["Ga", "2b", 0, 0, 0.5], ["Ga", "2c", 0, 0.5, 0.25], ["S", "8g", 0.2409, 0.2506, 0.6301]]}}, "notes_on_the_results": {"notes": ["Relaxed ZnGa₂S₄: space group I-4, 7 atoms in the primitive cell, 21.90 Å³ per atom, 3.61 g/cm³", "Neighbours: Zn has 4 S at 2.38 Å [ZnS₄ tetrahedron]. Ga1 has 4 S at 2.32 Å [GaS₄ tetrahedron]. Ga2 has 4 S at 2.32 Å [GaS₄ tetrahedron, angles 107 to 114°]. S has 2 Ga at 2.32 Å and 1 Zn at 2.38 Å. The shortest Zn–Ga distance is 3.77 Å and Ga–Ga 3.77 Å.", "Formation energy: −0.760 eV per atom, from hcp Zn (space group P6_3/mmc), α-Ga (space group Cmce) and orthorhombic S₈ (space group Fddd).", "Magnetism: no moments survive from a start with parallel spins.", "Band gap (BEEF-vdW): 2.30 eV, direct, at Γ."]}, "run_times": {"this_calculation": ["VASP, BEEF-vdW single point, 2 runs (7 atoms): 46 s (128 k-points) and 86 s (32 k-points, spin-polarised, light settings) on 16 vCPUs (AMD EPYC).", "The learned potential PET-OMat, finite-difference Hessian to precondition DFT's relaxation (7 atoms): 11 s on 4 vCPUs (AMD EPYC).", "VASP, BEEF-vdW relaxation (7 atoms, 32 k-points, 3 steps): 50 s on 16 vCPUs (Intel Xeon).", "VASP, BEEF-vdW single point with band energies (7 atoms, 75 k-points, bands at 128 k-points): 79 s on 16 vCPUs (AMD EPYC).", "Together these used 70 vCPU-minutes."]}}